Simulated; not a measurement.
{"formula": "WFe2Ir", "space_group": "P4/mmm", "property": "Bader charges", "method": {"name": "r²SCAN, with Bader's analysis of the density", "program": "our DFT code", "known_error": "In our tests on over 100 crystals, our DFT code's and VASP's mean charges of an element differed by 0.01 e in the median, and by about 0.3 e at most, in perchlorates, where our DFT code's match a calculation with all the electrons."}, "notes": ["A Bader charge is not an oxidation state: in a salt it's usually smaller, and in an alloy it also counts how the atoms share the space.", "Our own script averages the atoms' charges, and gives any maximum of the density on a bond between two like atoms of a non-metal or metalloid to those atoms.", "Electrons between the atoms, as in an electride, count as an atom's unless the density has a maximum there.", "The values leave out spin–orbit coupling.", "The remaining notes are on the crystal's structure and ground state.", "r²SCAN puts the magnetic metals Cr, Fe and Co too low in energy beside many of their compounds, so one that has been made can seem unstable, most of all where that element is among its competing phases.", "r²SCAN can give a metal moments that are too large, or that the real one lacks, and can choose the wrong order."], "structure": {"cell": {"a": 3.846, "c": 3.558}, "sites": [["W", "1a", 0, 0, 0], ["Fe", "2e", 0, 0.5, 0.5], ["Ir", "1c", 0.5, 0.5, 0]], "relaxed_in": "r²SCAN", "starting_structure": "a calculated one from the Alexandria database"}, "values": {"mean_charges_e": {"W": 0.68, "Fe": 0.25, "Ir": -1.19}, "mean_basin_volumes_Å3": {"W": 14.0, "Fe": 10.4, "Ir": 17.9}}, "ground_state": {"method": "r²SCAN", "program": "our DFT code", "energy_above_hull_meV_per_atom": 144, "magnetic_order": "antiferromagnetic"}, "run_times": {"this_property": ["Our DFT code, r²SCAN single point with Bader charges (4 atoms, 3,888 k-points, spin-polarised): 37 s on 16 vCPUs (AMD EPYC)."]}}